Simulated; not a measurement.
{"formula": "Y2Ni3IrSi4", "space_group": "P-4m2", "property": "relaxed structure and formation energy", "method": {"name": "r²SCAN", "program": "dft", "known_error": "On alloys and other crystals with few anions or none in our tests, it missed measured formation enthalpies by 0.05 eV per atom and volumes by 1.5% on average. Its competing phases and elements may have used any of our builds. Put on one zero, their energies agreed within 0.13 meV per atom in nine of ten, but about one magnetic run in fifty ended in another state."}, "notes": ["A learned potential took the relaxation's first steps, and DFT finished it. No distortion of lower symmetry was looked for, except any that an order of spins or orbitals brings, so the crystal may be unstable against one.", "The values with spin–orbit coupling rest on a further run, with no atom moved. All the others leave it out.", "The hull is built from a list of measured and predicted phases of these elements, in the same method. Most of those were relaxed by a learned potential and then loosely by DFT, which in a few left the potential's cell as it was.", "In our tests the cohesive energies of 22 transition metals missed by 0.4 eV per atom on average, and a compound carries its elements' errors in proportion.", "The states at the Fermi level are averaged over about 0.1 eV.", "A label such as Ni1 counts that element's sites, in the structure's order.", "The formation energy is relative to hcp Y (ferromagnetic in r²SCAN, unlike the real metal; the moments lower that metal by about 40 meV per Y atom), ferromagnetic fcc Ni, fcc Ir and diamond Si.", "Our list of phases has no other structure of this formula, so none was compared."], "values": {"formation_energy_eV_per_atom": -0.951, "energy_above_hull_meV_per_atom": 0, "cohesive_energy_eV_per_atom": 5.75, "band_gap_eV": 0.0, "states_at_fermi_level_per_eV_per_atom": 0.43, "unenhanced_sommerfeld_coefficient_mJ_per_K2_per_mol_of_atoms": 1.02, "density_g_per_cm3": 7.29, "volume_Å3_per_atom": 15.0, "magnetic_order": "none", "formation_energy_with_spin_orbit_eV_per_atom": -0.948, "band_gap_with_spin_orbit_eV": 0.0, "states_at_fermi_level_with_spin_orbit_per_eV_per_atom": 0.43, "dimensions_of_bonding": 3, "is_polar": false, "nearest_neighbours_Å": {"Ni–Si": 2.3, "Ir–Si": 2.38, "Y–Ni": 3.0}, "neighbours": {"Y": "6 Ni (4 at 3.00 and 2 at 3.19 Å), 8 Si (4 at 3.01 and 4 at 3.06 Å) and 2 Ir at 3.19 Å", "Ni1": "4 Si at 2.38 Å, 4 Ir at 2.78 Å and 4 Y at 3.19 Å", "Ni2": "5 Si at 2.30 Å and 4 Y at 3.00 Å", "Ir": "4 Si at 2.38 Å, 4 Ni at 2.78 Å and 4 Y at 3.19 Å", "Si1 and Si2": "4 Ni at 2.30 Å, 4 Si at 2.78 Å and 4 Y at 3.06 Å", "Si3": "3 Ni (1 at 2.30 and 2 at 2.38 Å), 2 Ir at 2.38 Å and 4 Y at 3.01 Å"}, "shortest_distances_of_other_pairs_Å": {"Ni–Ni": 3.67, "Y–Y": 3.93, "Ir–Ir": 3.93}, "lowest_mixture_of_other_formulas": [{"formula": "YNi2Si2", "space_group": "I4/mmm", "share_of_atoms": 0.75, "formation_energy_eV_per_atom": -0.873, "structure_is_from": "the Materials Project"}, {"formula": "YIr2Si2", "space_group": "I4/mmm", "share_of_atoms": 0.25, "formation_energy_eV_per_atom": -1.175, "structure_is_from": "the Materials Project"}], "energy_above_that_mixture_meV_per_atom": -2}, "structure": {"cell": {"a": 3.931, "c": 9.707}, "sites": [["Y", "2g", 0, 0.5, 0.259], ["Ni", "1a", 0, 0, 0], ["Ni", "2g", 0, 0.5, 0.6237], ["Ir", "1b", 0.5, 0.5, 0], ["Si", "1c", 0.5, 0.5, 0.5], ["Si", "1d", 0, 0, 0.5], ["Si", "2g", 0, 0.5, 0.8611]], "relaxed_in": "r²SCAN", "before_relaxation": {"source": "a calculated one from the Alexandria database", "space_group": "P-4m2", "cell": {"a": 3.964, "c": 9.735}, "sites": [["Y", "2g", 0, 0.5, 0.2589], ["Ni", "1a", 0, 0, 0], ["Ni", "2g", 0, 0.5, 0.6233], ["Ir", "1b", 0.5, 0.5, 0], ["Si", "1c", 0.5, 0.5, 0.5], ["Si", "1d", 0, 0, 0.5], ["Si", "2g", 0, 0.5, 0.8605]]}}, "notes_on_the_results": {"notes": ["The relaxed crystal is itself among the listed phases, one from Alexandria.", "No lower state came from starting with parallel or opposed spins."]}, "run_times": {"relaxation_and_ground_state": ["The learned potential PET-OMat, first guess at the structure, which DFT may not use (10 atoms): 11 s on 4 vCPUs (AMD EPYC).", "r²SCAN single point, 6 runs (10 atoms): from 10 s (64 k-points, spin-polarised) to 23 s (256 k-points, spin-polarised, light settings) on 4 vCPUs (AMD EPYC), summing to 1.8 min.", "r²SCAN single point, 3 runs (20 atoms, 128 k-points, spin-polarised, light settings): 17 to 24 s each on 16 vCPUs (AMD EPYC), summing to 60 s.", "r²SCAN relaxation (10 atoms, 256 k-points, 5 steps): 30 s on 4 vCPUs (AMD EPYC).", "r²SCAN single point with band energies (10 atoms, 294 k-points, bands at 156 k-points): 12 s on 16 vCPUs (AMD EPYC).", "r²SCAN single point with density of states (10 atoms, 128 k-points, 1,024-point k-mesh for the density of states): 27 s on 4 vCPUs (AMD EPYC).", "r²SCAN+SOC single point with density of states (10 atoms, 128 k-points, 1,024-point k-mesh for the density of states): 26 s on 16 vCPUs (AMD EPYC).", "Together these used 38 vCPU-minutes."]}}